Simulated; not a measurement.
{"formula": "Sc2FeRu3", "space_group": "R-3m", "property": "plasma frequency and Fermi velocity", "method": {"name": "r²SCAN", "program": "The DFT code and BoltzTraP2 26.3.1", "known_error": "In our tests on 28 metals, its plasma frequencies missed the measured ones by 13% in the median and were mostly too high, most of all in the magnets Fe and FeSn, at 1.7 and 2.6 times the measured."}, "notes": ["BoltzTraP2 interpolated the bands from 231 irreducible k-points. The sums over the Fermi surface are at 300 K, without spin–orbit coupling. The plasma frequency is Drude's, unscreened. All electrons are taken to have one mean free path λ, which isn't calculated. Correlations that make electrons heavier are left out.", "These are the figures of the magnetic order that is given, and can change much with that order.", "The remaining notes are on the crystal's structure and ground state.", "r²SCAN puts the magnetic metals Cr, Fe and Co too low in energy beside many of their compounds, so one that has been made can seem unstable, most of all where that element is among its competing phases.", "r²SCAN can give a metal moments that are too large, or that the real one lacks, and can choose the wrong order."], "structure": {"cell": {"a": 5.208, "c": 12.104}, "sites": [["Sc", "6c", 0, 0, 0.3749], ["Fe", "3a", 0, 0, 0], ["Ru", "9d", 0.5, 0, 0.5]], "relaxed_in": "r²SCAN", "starting_structure": "a calculated one from the Alexandria database"}, "values": {"plasma_frequency_eV": 3.83, "rms_fermi_velocity_1e5_m_per_s": 3.62, "resistivity_times_mean_free_path_1e-16_ohm_m2": 13.4, "lowest_plasma_frequency_eV": 3.4, "highest_plasma_frequency_eV": 4.03, "resistivity_times_mean_free_path_along_best_axis_1e-16_ohm_m2": 12.4, "resistivity_times_mean_free_path_along_worst_axis_1e-16_ohm_m2": 15.8, "spin_polarisation_of_current_percent": -5}, "ground_state": {"method": "r²SCAN", "program": "dft", "energy_above_hull_meV_per_atom": 24, "magnetic_order": "ferromagnetic"}, "notes_on_the_results": {"notes": ["The plasma frequency is 4.03 eV in the ab plane and 3.40 along c, with a root mean square of 3.83.", "The resistivity times λ is 12.4 × 10⁻¹⁶ Ω m² in the ab plane and 15.8 along c, with a harmonic mean of 13.4.", "The mean plasma frequency is 2.64 eV for the majority spin and 2.78 eV for the minority spin, which add in squares. In these sums the two spins have 0.26 and 0.41 states per eV and atom, with root-mean-square velocities of 3.99 and 3.37 × 10⁵ m/s. With one relaxation time, the current's spin polarisation is 5%, in favour of the minority spin."]}, "run_times": {"this_property": ["r²SCAN single point with band energies, 3 runs (6 atoms, 1,024 k-points, spin-polarised): from 12 s (bands at 85 k-points) to 46 s (bands at 231 k-points) on 16 vCPUs, summing to 77 s.", "BoltzTraP2, band interpolation and Boltzmann transport, 2 runs (6 atoms, 21 bands): 14 s (85 irreducible k-points) and 15 s (231 irreducible k-points) on 4 vCPUs (AMD EPYC).", "Together these used 22 vCPU-minutes."]}}